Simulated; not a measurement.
{"formula": "Li3AgS2", "space_group": "Ibam", "property": "orbital make-up of the electronic states", "method": {"name": "r²SCAN, with Löwdin's projections of the states", "program": "our DFT code", "known_error": "In our tests on 61 crystals, our DFT code and VASP agreed within 0.05 eV on a centre and 1 point on a share nine times in ten, but another choice of orbitals often changes a share by 10 to 60% of itself, and typically moves a centre by 0.1 eV, or by 0.3 for an early metal's d and 0.7 for a metal's p."}, "notes": ["Our DFT code projects the states on free atoms' orbitals, made orthogonal by Löwdin's method, and our own script averages over energy, so counts and shares are approximate.", "A shell's centre is the mean energy of the middle 80% of its filled states, over all its element's atoms, and its marks are the means around their 10% and 90% points. Its count includes its share of the bonds, so a formally empty shell has one too.", "Energies are from the valence-band top, and states are counted down to −12 eV, or −17 for S 3p. A shell may have gaps between its marks, so its centre is a mean and needn't be a level. Weight in a distant band can pull a mark far out, and the centre too.", "The shares of the highest filled and the lowest empty state are means over any states that are degenerate with them. Those within 0.3 eV can differ, since a flatter band nearby can outweigh that state.", "The remaining notes are on the crystal's structure and ground state.", "r²SCAN puts Cu's and Ag's filled d levels too high, so such a compound's gap is typically 0.6 to 1.1 eV too narrow, and can close."], "caution": "Some of these results are doubtful; see the notes after them.", "values": {"filled_shells": {"Ag 4d": {"electrons_per_atom": 9.7, "centre_eV": -3.69, "lower_mark_eV": -4.6, "upper_mark_eV": -1.9}, "S 3p": {"electrons_per_atom": 5.3, "centre_eV": -2.09, "lower_mark_eV": -4.3, "upper_mark_eV": -0.8}}, "shares_within_0.3_eV_of_the_valence_band_top_percent": {"S 3p": 57, "Ag 4d": 31, "the rest": 12}, "shares_within_0.3_eV_of_the_conduction_band_bottom_percent": {"S 3p": 3, "the rest": 97}, "shares_of_the_highest_filled_state_percent": {"S 3p": 55, "Ag 4d": 34, "the rest": 10}, "shares_of_the_lowest_empty_state_percent": {"S 3p": 2, "the rest": 98}}, "structure": {"cell": {"a": 5.875, "b": 11.633, "c": 6.054}, "sites": [["Li", "4a", 0, 0, 0.25], ["Li", "8g", 0, 0.2647, 0.25], ["Ag", "4d", 0.5, 0, 0], ["S", "8j", 0.2108, 0.1401, 0]], "relaxed_in": "r²SCAN", "starting_structure": "a calculated one, made by putting other elements into a structure from the Materials Project or the Crystallography Open Database and relaxing it with the learned potential PET-OMat"}, "ground_state": {"method": "r²SCAN", "program": "our DFT code", "energy_above_hull_meV_per_atom": 8, "magnetic_order": "none"}, "notes_on_the_results": {"notes": ["The rest of the states lies in shells that aren't named, such as most elements' outer s, or in no orbital, as between the atoms. At the conduction-band bottom it is so large that the named shells are a poor description. Most metals' empty p shells aren't projected on, so their neighbours' counts and shares take in part of that weight."]}, "run_times": {"this_property": ["Our DFT code, r²SCAN single point with density of states (12 atoms, 5×5×5 k-mesh, 11×11×11 k-mesh for the density of states): 24 s on 16 vCPUs (Intel Xeon)."]}}